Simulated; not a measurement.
{"what": "Modifying a surface, as before an etch: added H, on a monolayer of MoS₂", "coverage": "2 H atoms in the cell, which is 1.4 per nm², or 1/8 for each (1×1) cell of the unreconstructed face", "series": "The coverage changes, through 2, 4, 8, 12 and 16 in the cell.", "method": "Plane-wave PAW DFT in our DFT code, with a smooth cutoff centred on 570 eV, a Γ-centred 3×3 mesh, a dipole correction, and Gaussian smearing of 0.02 eV, extrapolated to zero. Slabs and gases were relaxed in r²SCAN+rVV10. RPBE, rev-vdW-DF2 and HSE06 are single points on the r²SCAN+rVV10 structures and lattice, and of those only rev-vdW-DF2 has dispersion. The cell keeps the untreated lattice, so a modified layer can be strained. Energies have no zero-point, thermal or spin–orbit terms, and none is a barrier. Each slab's energy had a search for lower electronic states, spin-polarised ones included (a lighter one in HSE06). Each gas is the lowest of a few shapes, in each functional's own lowest spin, which needn't be the measured ground state.", "starting_surface": "Mo₁₆S₃₂, over 139.5 Å². The sheet has the bulk crystal's lattice, and its lowest plane of atoms is held.", "search": "Basin hopping with short anneals, on the learned potentials PET-MAD-XS and PET-MAD-S (1.6), which have no spin, tried 9,135 structures, with the added atoms on the surface, in its bonds and beneath it. The lowest structures at a neighbouring coverage (after a further search) and with other added elements were also tried here, first on a learned potential. The structure shown was missed by this coverage's own search, and made from the lowest with another element in the added one's place. The surface's own atoms could move, but none was added or lost. A structure didn't count if a molecule had come off (but for a hydride that hydrogen bonds hold), if two like added atoms had bonded, if one lay among the held atoms, or if it stood over 6 Å above the starting top. DFT calculated 17 of them and relaxed 6, with PET-MAD-S choosing the optimiser's steps. DFT ranked them without spin, apart from the few that had a search for lower states, and then tried 2 of the others again with spin. The lowest in this cell needn't be the real surface's form, nor one that it can reach.", "known_errors": "This surface's values haven't been checked against measurements. On elemental metals, r²SCAN+rVV10 overbound 14 measured adatoms by a mean 12% of their bonds (0.41 eV), and RPBE erred by 5%. Against nine measured enthalpies of reactions among main-group gases, the bare electronic energies were off by a mean 2% (0.16 eV) in r²SCAN+rVV10, 8% in RPBE, 5% in rev-vdW-DF2 and 2% in HSE06. Against four of tungsten's fluorides, which also lack spin–orbit coupling, r²SCAN+rVV10 overbound by a mean 7% (0.9 eV). Removal energies haven't been checked against measurements, and aren't etch rates. They can jump by several eV between coverages, with how well the hole heals. Of about 1,600 whose remaining atoms another calculation also reached, a fifth were over 10% lower with the rest in its lowest known form. RPBE's removal energies can be far below the others'. In one test each on Si, TiN and HfO₂, relaxing the slabs in RPBE at its own volume raised them by 1, 5 and 19% (up to 0.65 eV), which closed under a fifth of that difference. A second search, twice as hard and from another seed, ended over 0.05 eV a cell above or below the first in 3 of 78 plain overlayers, and in 33 of 76 rebuilt layers. Those 33 differed by a median 3% of the mean reaction energy (0.04 eV), and four by over 10%. On the same structures and one k-point, VASP differed from our DFT code by a mean 0.7% in both 173 reaction energies (0.01 eV) and 100 removal energies (0.03 eV).", "lowest_structure_in_r²SCAN+rVV10": "The added atoms lie on the surface, and break none of its back bonds.", "reaction_energies_eV (negative is downhill)": [{"reaction": "1/2 H₂(g) → H(surface)", "mean_from_the_starting_surface": {"r²SCAN+rVV10": 1.3, "RPBE": 1.42, "rev-vdW-DF2": 1.3, "HSE06": 1.34}, "methods_on_its_sign": "they agree"}, {"reaction": "H(g) → H(surface)", "mean_from_the_starting_surface": {"r²SCAN+rVV10": -1.04, "RPBE": -0.87, "rev-vdW-DF2": -1.13, "HSE06": -0.93}, "methods_on_its_sign": "they agree"}], "taking_off_an_atom": {"about": "The energy to take one atom of the surface into the gas, alone or with ligands from within 5 Å. PET-MAD-S ranked up to 12 unlike atoms that have enough within that reach, mostly with only their own and the nearest others, and DFT relaxed what the easiest of those left behind. That had no further search, so each value is an upper bound on its reaction's energy in this cell. A lone atom was taken from a modified site. Bonds and moves are net changes, since a like atom can drop into the hole. Only these products were tried.", "from_this_surface": [{"leaves_as": "H₂S(g)", "its_unpaired_electrons_in_r²SCAN+rVV10": 0, "energy_eV": {"r²SCAN+rVV10": 0.28, "RPBE": -0.77, "rev-vdW-DF2": 0.24, "HSE06": -0.02}, "methods_on_the_sign": "they disagree, though the two with dispersion agree", "bonds_cut": {"Mo–S": 3, "S–H": 2}, "its_ligands": "It had none of its 2 ligands, and took 2 from other atoms.", "atoms_tried": 4, "largest_move_of_the_rest_Å": 0.15}], "from_the_starting_surface": [{"leaves_as": "S(g)", "its_unpaired_electrons_in_r²SCAN+rVV10": 2, "energy_eV": {"r²SCAN+rVV10": 6.11, "RPBE": 5.17, "rev-vdW-DF2": 6.06, "HSE06": 5.93}, "methods_on_the_sign": "they agree", "bonds_cut": {"Mo–S": 3}, "atoms_tried": 1, "largest_move_of_the_rest_Å": 0.07}]}, "the_modified_layer": {"about": "All in r²SCAN+rVV10, as means over each group. For the surface's own atoms, two numbers are the values before and after the modification. Bonds are judged by distance. A back bond joins two of the starting surface's atoms, other than H and terminal groups, and counts as broken once it's 25% longer or another atom has gone into it. ICOHP (more negative for a stronger covalent bond, and not a bond energy) and the bond order ICOBI come from our DFT code's own, still provisional projection, and compare only between bonds of the same elements. Bader's charges are left out where their basins are in doubt. Löwdin's depend on the projection, and show only trends.", "added_atoms": [{"atoms": "2 H, bonded to 1 S", "height_over_those_Å": 0.98, "Bader_charge_e": -0.01, "Löwdin_charge_e": 0.05, "H–S": {"length_Å": 1.391, "ICOHP_eV": -5.96, "ICOBI": 0.7}}], "lowest_and_highest_added_atom_over_the_starting_top_Å": [1.12, 1.12], "mean_distance_to_the_nearest_like_added_atom_Å": {"H": 1.95}, "the_surface's_atoms": [{"atoms": "1 S, bonded to 2 H of the added atoms", "rise_Å": 0.14, "Bader_charge_e": [-0.66, -0.23], "change_of_Löwdin_charge_e": 0.37, "back_bonds_an_atom": {"before": 3.0, "kept": 3.0}, "kept_back_bonds": {"to": "Mo", "length_Å": [2.403, 2.515], "ICOHP_eV": [-3.46, -2.55], "ICOBI": [0.652, 0.41]}}], "broken_back_bonds_in_the_cell": 0}, "levels_eV": {"about": "The edges are the highest filled and lowest empty levels on the mesh, from the vacuum over the top face.", "edges": {"r²SCAN+rVV10": {"before": {"whole_slab": [-6.16, -4.4]}, "after": {"whole_slab": [-5.32, -4.21]}}, "HSE06": {"before": {"whole_slab": [-6.38, -4.23]}, "after": {"whole_slab": [-5.53, -4.02]}}}, "rise_of_the_vacuum_level_over_the_held_atoms'_potential": {"r²SCAN+rVV10": -0.25, "RPBE": -0.23, "rev-vdW-DF2": -0.23, "HSE06": -0.26}}, "other_structures": {"others_that_r²SCAN+rVV10_relaxed_to_within_0.01_to_0.2_eV_a_cell": 0, "some_with_other_sites_or_bonds (which needn't be the next lowest)": [{"r²SCAN+rVV10_energy_above_this_one_eV_a_cell": 0.42, "added_atoms": "1 H bonded to 1 S; 1 H bonded to 3 Mo. Broken bonds of the surface's own: 0."}, {"r²SCAN+rVV10_energy_above_this_one_eV_a_cell": 0.43, "added_atoms": "1 H bonded to 1 S; 1 H bonded to 2 Mo. Broken bonds of the surface's own: 1."}]}, "structure": {"about": "Relaxed in r²SCAN+rVV10, in Cartesian Å, and without its 0 deepest atoms.", "cell": [[12.693, 0.0, 0.0], [-6.346, 10.992, 0.0], [0.0, 0.0, 23.0]], "added": ["H -0.61 6.17 6.24", "H -2.56 6.16 6.24"], "others": ["S -1.59 6.35 5.26", "S 9.51 3.65 5.13", "S 0.01 3.64 5.12", "S 6.34 3.67 5.12", "S 7.93 0.91 5.12", "S 4.76 6.41 5.12", "S 7.94 6.41 5.12", "S 3.17 9.16 5.12", "S 4.76 0.91 5.12", "S 3.17 3.66 5.12", "S 1.58 6.41 5.12", "S 6.35 9.17 5.12", "S 11.11 0.91 5.12", "S 1.59 0.91 5.12", "S 0.01 9.15 5.11", "S -3.18 9.15 5.11", "Mo -1.59 4.58 3.60", "Mo 3.17 7.33 3.57", "Mo 6.35 7.33 3.57", "Mo 7.93 4.58 3.57", "Mo -1.59 10.07 3.57", "Mo 6.35 1.83 3.56", "Mo 4.76 4.58 3.56", "Mo 1.59 4.58 3.56", "Mo 9.52 1.83 3.56", "Mo 4.76 10.08 3.56", "Mo 1.59 10.08 3.56", "Mo 3.17 1.83 3.56", "Mo 0.00 1.83 3.56", "Mo -4.76 10.08 3.56", "Mo -3.21 7.32 3.53", "Mo 0.03 7.32 3.53", "S 7.93 6.41 2.01", "S 7.93 0.92 2.01", "S 6.35 3.67 2.01", "S 4.76 6.41 2.01", "S 9.52 3.67 2.01", "S -1.59 6.41 2.01", "S 0.00 9.16 2.01", "S 3.17 9.16 2.01", "S 1.59 6.41 2.01", "S -3.17 9.16 2.01", "S 6.35 9.16 2.01", "S 3.17 3.67 2.01", "S 4.76 0.92 2.01", "S 11.10 0.92 2.01", "S 0.00 3.67 2.01", "S 1.59 0.92 2.00"]}, "run_times": ["r²SCAN+rVV10 relaxation of the starting surface in our DFT code, with other functionals' single points (48 atoms): 445 s on 16 vCPUs (AMD EPYC).", "r²SCAN+rVV10 relaxations of a gas in our DFT code, with other functionals' single points, 4 runs (1 to 3 atoms): 29 to 671 s each on 8 vCPUs (AMD EPYC).", "relaxations with the treatment undone, on the learned potential PET-MAD-S (1.6): 18 s on 16 vCPUs (Intel Xeon 6975P-C).", "r²SCAN+rVV10 relaxations of the surfaces that products leave behind, in our DFT code, with other functionals' single points, 2 runs (47 atoms): 593 to 704 s each on 16 vCPUs (AMD EPYC).", "HSE06 single points in our DFT code, from r²SCAN+rVV10's states, 2 runs (47 atoms): 60 to 63 s each on one H100.", "basin hopping on the learned potentials PET-MAD-XS and PET-MAD-S (1.6), 3 runs (50 atoms): 609 to 860 s each on 16 vCPUs (AMD EPYC).", "r²SCAN+rVV10 relaxations of a coverage's candidates in our DFT code, with other functionals' single points, 3 runs (50 atoms): 752 to 4,108 s each on 16 vCPUs (AMD EPYC, AMD EPYC 9755).", "relaxations with a learned potential, and not DFT, 2 runs (50 atoms): 2 s each on one shared H100."]}